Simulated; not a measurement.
{"formula": "TaO2", "space_group": "I4_1/a", "property": "electronic permittivity and Born charges", "method": {"name": "HSE06 perturbation theory, with the ions held, on the structure from r²SCAN", "program": "dft", "known_error": "In our tests of HSE06 on 19 crystals without moments, the electronic permittivity was typically 2% from the measured one, and at worst 35% too low."}, "notes": ["The indices and the reflectance, at normal incidence, hold well below the gap and above the vibrations, and the polarisability is by Clausius and Mossotti's relation. A single permittivity is a mean over directions, and the single index and the reflectance follow from the mean electronic permittivity. The principal indices are listed lowest first, and the birefringence is their spread.", "Tensors have x along a and y in the plane of a and b, and a Born tensor is that of the atom at its site's listed position, with a row for each direction of the field. An element's sites are numbered in the structure's order.", "The structure's stability wasn't tested in HSE06.", "The values leave out spin–orbit coupling."], "caution": "Some of these results are doubtful; see the notes after them.", "structure": {"origin_choice": 2, "cell": {"a": 13.748, "c": 5.946}, "sites": [["Ta", "16f", 0.1152, 0.1244, 0.4745], ["Ta", "16f", 0.1252, 0.3834, 0.2236], ["O", "16f", 0.0121, 0.3742, 0.9901], ["O", "16f", 0.0263, 0.3756, 0.503], ["O", "16f", 0.1249, 0.0246, 0.7488], ["O", "16f", 0.125, 0.012, 0.2574]], "relaxed_in": "r²SCAN", "starting_structure": "a calculated one from the Open Quantum Materials Database"}, "values": {"electronic_permittivity": 6.81, "refractive_index": 2.61, "principal_refractive_indices": [2.517, 2.517, 2.783], "birefringence": 0.265, "reflectance_below_the_gap": 0.199, "electronic_polarisability_Å3_per_formula_unit": 5.53, "electronic_permittivity_tensor": [[6.34, 0, 0], [0, 6.34, 0], [0, 0, 7.74]], "born_charges_e": [{"site": "Ta1", "mean": 5.5, "tensor": [[7.16, 0, -0.13], [0.03, 4.15, -0.09], [0.09, 0.02, 5.19]]}, {"site": "Ta2", "mean": 4.54, "tensor": [[3.3, 0.02, 0.19], [0.01, 7.13, 0.23], [0.08, -0.05, 3.18]]}, {"site": "O1", "mean": -2.05, "tensor": [[-4.26, -0.06, -0.97], [0, -1.23, 0.11], [0.17, 0.01, -0.65]]}, {"site": "O2", "mean": -2.92, "tensor": [[-3.93, 0.04, 0.12], [-0.03, -1.25, -0.11], [-1.07, 0.24, -3.58]]}, {"site": "O3", "mean": -2.95, "tensor": [[-1.26, -0.03, 0.11], [0.02, -4.21, -0.1], [-0.22, 0.93, -3.38]]}, {"site": "O4", "mean": -2.12, "tensor": [[-1.24, 0.02, -0.11], [-0.04, -4.36, 0.86], [-0.01, -0.23, -0.75]]}]}, "ground_state": {"method": "r²SCAN", "program": "dft", "energy_above_hull_meV_per_atom": 44, "magnetic_order": "none"}, "notes_on_the_results": {"notes": ["Where the gap without exact exchange is narrow or closed, as it is here, HSE06's electronic permittivity can be far off.", "The remaining notes are on the crystal's structure and ground state.", "At its size, the gap in r²SCAN is typically 20 to 40% too narrow, by our tests, and can be under half the real one."]}, "run_times": {"this_property": ["HSE06 single point (48 atoms, 24 k-points): 1.9 min on 16 vCPUs (Intel Xeon).", "HSE06 DFPT permittivity and Born charges with their ground state (48 atoms, 24 k-points, further k-points of its own for the field's response): 8.6 min on 32 vCPUs (Intel Xeon).", "Together these used 5.1 vCPU-hours."]}}